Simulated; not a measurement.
{"formula": "LaY11", "space_group": "P6/mmm", "property": "electric field gradients and quadrupole couplings", "method": {"name": "r²SCAN", "program": "dft", "known_error": "In our tests on 74 crystals, none a known magnet or with a U, 83 quadrupole couplings lay typically 10% from the measured ones, but small ones can be far off, and in four salts with nearly degenerate d orbitals Fe's Mössbauer splittings were mostly 1.6 to 3 times too large."}, "notes": ["The gradients are for atoms at rest. Vzz is the tensor's principal value of largest size. A coupling is the size of eQVzz/h, for the isotope's tabulated quadrupole moment Q (Stone, IAEA, INDC(NDS)-0833, 2021). A site's number counts its element's sites in the structure's order.", "The remaining notes are on the crystal's structure and ground state.", "r²SCAN can give a metal moments that are too large, or that the real one lacks, and can choose the wrong order."], "caution": "Some of these results are doubtful; see the notes after them.", "values": {"sites": {"La": {"Vzz_1e21_V_per_m2": 12.3, "asymmetry": 0.27, "Vzz_axis": "along c (towards a neighbouring La)", "isotope": "139La", "quadrupole_coupling_size_MHz": 61.1, "highest_NQR_line_MHz": 13.0}, "Y1": {"Vzz_1e21_V_per_m2": -3.4, "asymmetry": 0.0}, "Y2": {"Vzz_1e21_V_per_m2": -4.68, "asymmetry": 0.86}, "Y3": {"Vzz_1e21_V_per_m2": 1.42, "asymmetry": 0.3}}}, "structure": {"cell": {"a": 11.494, "c": 3.568}, "sites": [["La", "1a", 0, 0, 0], ["Y", "2c", "1/3", "2/3", 0], ["Y", "3f", 0.5, 0, 0], ["Y", "6m", 0.1781, 0.3562, 0.5]], "relaxed_in": "r²SCAN", "starting_structure": "a calculated one from the Alexandria database"}, "ground_state": {"method": "r²SCAN", "program": "dft", "energy_above_hull_meV_per_atom": 58, "magnetic_order": "antiferromagnetic"}, "notes_on_the_results": {"notes": ["At Y1, Y2 and Y3, a coarser mesh of k-points may change the gradient by up to a quarter, or by 0.04 × 10²¹ V/m² where it is small.", "The gradients are those of the magnetic state, whose order, uneven filling of the orbitals or slight distortion can give a site a gradient or an asymmetry that the structure's symmetry forbids. Where it makes a site's atoms differ, the largest is given. Vzz runs from −4.68 to +4.62 at Y2 and from +0.51 to +1.42 at Y3. An NQR line leaves out the hyperfine field of that order, which would split it.", "Where the asymmetry is near 1, Vzz's sign and axis say little.", "The remaining notes are on the crystal's structure and ground state.", "In its magnetic order, a distortion shifts atoms by up to 0.02 Å, which is averaged out in the structure that is given."]}, "run_times": {"this_property": ["r²SCAN single point with electric field gradients, 2 runs (12 atoms, spin-polarised): 1.9 min (210 k-points) and 4.4 min (480 k-points) on 16 vCPUs (AMD EPYC)."]}}